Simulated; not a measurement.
{"title": "Infrared bands before and after a step. Dissociative adsorption, on bare InAs(110): SiMe₃(NMe₂) dissociates at its bond to NMe₂", "sort": "dissociative adsorption", "process": "Steps of this sort occur in an inhibitor's adsorption for area-selective deposition. These molecules and this surface are one of many combinations that were calculated for comparison, and need not be a working process.", "equation": "SiMe₃(NMe₂) → SiMe₃* + NMe₂*", "notation": "A star marks what is bound to the surface. Me is methyl and NMe₂ is dimethylamido.", "surface": "bare InAs(110)", "molecules": ["SiMe₃(NMe₂), (dimethylamino)trimethylsilane (DMATMS)"], "series": [{"series": "on several surfaces: SiMe₃(NMe₂) dissociates at its bond to NMe₂", "what_changes": "the surface", "here": "bare InAs(110)"}], "method": {"structures": "The slab was cut from the bulk crystal, with 5 atomic layers and a bare, relaxed back. The lowest 2 are held. The cell has r²SCAN+rVV10's own lattice constants. A learned potential (or in a few steps a rule) proposed the step's product, and r²SCAN+rVV10 in our DFT code relaxed it and the surface before the step. Lower forms may exist. The periodic cell is 12.90 by 12.16 Å at 90°, with about 10 Å of vacuum along z. For this record each method relaxed all but the 24 held atoms again, in that same cell, by our quasi-Newton optimiser on VASP's forces, to 0.015 eV/Å unless a doubt says otherwise.", "dft": "Plane-wave PAW DFT in VASP 6.6.1, with a cutoff of 520 eV, a 2×2 mesh of k-points shifted from Γ by 0.5 and 0.5 of a step, Gaussian smearing of 0.01 eV, a dipole correction, and no spin unless a note says so. The slab's As has no semicore shells, but for some or all of the atoms that move. A value is r²SCAN+rVV10's unless it names another method.", "vibrations": "Each method's force constants are from central differences of its forces, at ±0.03 Å, or ±0.015 Å for an H on C, N, O, F or another H. Only the atoms whose positions are listed move: the added and the reacting groups, some other groups whose bond to H the step stretches, shortens or turns, and some of the atoms that hold them. The others are held in place, and atoms that a translation of the slab relates share their constants.", "bands": "A band gathers nearby modes with one assignment, and gives their summed intensity and their mean wavenumber, weighted by the intensities of r²SCAN+rVV10's modes. Another method's modes, and those with every moving H replaced by D, are matched by overlap, and left out where that is poor. Modes under 300 cm⁻¹ aren't given, nor the slab's own, nor most that are dark because like groups move out of phase. A band's coupling is the kinetic energy that the held neighbours would have as free masses, as a share of its own. It's stated from 4%, where the band is less sure, and the band is left out from 8%, or from 30% for a ligand's own motion. Some that are given still lie among the slab's own phonons, and would mix with them.", "assignments": "Our code makes the assignments, by each bond's share of the potential energy and the bends' kinetic energies. Shares are rough for bends, and for bonds in a ring or a bridge, so a name with a share under half is unsure too. “On” lists a group's bonded neighbours, and a dash says nothing of a bond's order. Symmetric and antisymmetric compare a bridge's bonds to like atoms, and otherwise the like bonds of the atom that is named first. A skeletal bend changes the directions of the named atom's bonds to heavy atoms. Its share is scaled down above 1100 cm⁻¹, where such motion is mostly recoil. A force constant is the Cartesian one between the bond's two atoms, along the bond, and not a valence one.", "intensities": "An intensity is the usual double-harmonic one, per mole of cells, for only the named directions of the field. The normal one is from the slope of the whole cell's dipole, so it includes the slab's screening, and is that for a field in the vacuum. That slope is found from the forces in fields of ±0.1 V/Å. The in-plane one sums both directions, from PBEsol's Born charges by perturbation theory, with no dipole correction. These are rough on so few k-points, and what their sum misses zero by is taken off the slab's own heavy atoms. ", "anharmonicity": "“With anharmonicity” is an estimate for stretches of H, which takes each bond as a Morse oscillator whose exponent is from DFT's forces at ±0.06 Å, with one exponent for all of a carbon's H. It's rough for hydrogen-bonded groups."}, "known_errors": ["Against 31 measured bands of groups on semiconductors, r²SCAN+rVV10's wavenumbers (with anharmonicity for stretches of H, and otherwise harmonic) are a median 0.6% off, or 12 cm⁻¹, with 12 too high. 30 are within 6%, and the worst is 7% off. Of 23 differences of 20 cm⁻¹ or more between like bands, 23 have the right sign, and their median error is 30%. That passed our marks, which were a median of 2.5%, nine in ten within 6%, four signs in five, and differences to 50%.", "Intensities weren't checked on surfaces. In 21 measured bands of 8 small gases, r²SCAN+rVV10's are a median 18% off, and lie between 0.7 and 1.6 times the measured ones, which are themselves unsure by 10 to 20%.", "On 10 structures, letting one more shell of atoms move moved the bands above 1200 cm⁻¹ by a median of under 0.1% (at most 0.9%), and moved or split the lower ones by a median 0.7% (at most 7.4%). The former's intensities of over 10 km/mol changed by a median of under 1% (at most 87%).", "On 10 structures, a cutoff of 800 eV with finer grids (or on a metal a finer k-mesh and semicore shells) moved the bands above 1200 cm⁻¹ by a median 0.4% (at most 0.9%), and moved or split the lower ones by a median 0.2% (at most 2.1%). The former's intensities of over 10 km/mol changed by a median 3% (at most 25%).", "Wavenumbers are unscaled, and are for this one structure at rest, with its periodic images moving in phase. Overtones, Fermi resonances, line widths, temperature, other conformers and sites, and coupling to groups that are held are all left out."], "after_the_step": {"moving_atoms": "InSiAsC₅H₁₅N", "modes_given": "48 of 72", "bands": [{"assignment": "antisymmetric C–H stretch of CH₃ on Si", "at": "C62 C66 C70", "modes": 6, "harmonic_per_cm": {"r²SCAN+rVV10": 3084, "rev-vdW-DF2": 2997, "PBEsol": 3022}, "range_per_cm": [3067, 3108], "by_field_per_cm": {"normal": 3080, "in_plane": 3088}, "with_anharmonicity_per_cm": 2955, "harmonic_with_D_per_cm": 2281, "normal_intensity_km_per_mol": {"r²SCAN+rVV10": 14, "rev-vdW-DF2": 13, "PBEsol": 6.9}, "in_plane_intensity_km_per_mol": {"PBEsol": 14}, "bond_Å": {"r²SCAN+rVV10": 1.095, "rev-vdW-DF2": 1.103, "PBEsol": 1.105}, "force_constant_eV_per_Å2": 29.9}, {"assignment": "antisymmetric C–H stretch of CH₃ on N", "at": "C74 C76", "modes": 2, "harmonic_per_cm": {"r²SCAN+rVV10": 3042, "rev-vdW-DF2": 2958, "PBEsol": 2967}, "range_per_cm": [3033, 3046], "by_field_per_cm": {"normal": 3036, "in_plane": 3043}, "with_anharmonicity_per_cm": 2910, "harmonic_with_D_per_cm": 2249, "normal_intensity_km_per_mol": {"r²SCAN+rVV10": 7.2, "rev-vdW-DF2": 4.6, "PBEsol": 4.5}, "in_plane_intensity_km_per_mol": {"PBEsol": 49}, "bond_Å": {"r²SCAN+rVV10": 1.096, "rev-vdW-DF2": 1.105, "PBEsol": 1.107}, "force_constant_eV_per_Å2": 28.6}, {"assignment": "symmetric C–H stretch of CH₃ on Si", "at": "C62 C66 C70", "modes": 3, "harmonic_per_cm": {"r²SCAN+rVV10": 2987, "rev-vdW-DF2": 2908, "PBEsol": 2914}, "range_per_cm": [2981, 3006], "with_anharmonicity_per_cm": 2857, "harmonic_with_D_per_cm": 2144, "normal_intensity_km_per_mol": {"r²SCAN+rVV10": 3.3, "rev-vdW-DF2": 4.1, "PBEsol": 2.5}, "in_plane_intensity_km_per_mol": {"PBEsol": 56}, "bond_Å": {"r²SCAN+rVV10": 1.095, "rev-vdW-DF2": 1.104, "PBEsol": 1.105}, "force_constant_eV_per_Å2": 29.8}, {"assignment": "C–H stretch of CH₃ on N", "at": "C74 C76", "modes": 2, "harmonic_per_cm": {"r²SCAN+rVV10": 2939, "rev-vdW-DF2": 2851, "PBEsol": 2867}, "range_per_cm": [2935, 2954], "by_field_per_cm": {"normal": 2942, "in_plane": 2937}, "with_anharmonicity_per_cm": 2807, "harmonic_with_D_per_cm": 2171, "normal_intensity_km_per_mol": {"r²SCAN+rVV10": 87, "rev-vdW-DF2": 93, "PBEsol": 82}, "in_plane_intensity_km_per_mol": {"PBEsol": 60}, "bond_Å": {"r²SCAN+rVV10": 1.103, "rev-vdW-DF2": 1.112, "PBEsol": 1.114}, "force_constant_eV_per_Å2": 26.8}, {"assignment": "C–H stretch of CH₃ on N", "at": "C76", "modes": 1, "harmonic_per_cm": {"r²SCAN+rVV10": 2897, "rev-vdW-DF2": 2810, "PBEsol": 2820}, "with_anharmonicity_per_cm": 2765, "harmonic_with_D_per_cm": 2087, "normal_intensity_km_per_mol": {"r²SCAN+rVV10": 13, "rev-vdW-DF2": 8.5, "PBEsol": 11}, "in_plane_intensity_km_per_mol": {"PBEsol": 260}, "bond_Å": {"r²SCAN+rVV10": 1.105, "rev-vdW-DF2": 1.115, "PBEsol": 1.116}, "force_constant_eV_per_Å2": 26.2}, {"assignment": "symmetric C–H stretch of CH₃ on N", "at": "C74", "modes": 1, "harmonic_per_cm": {"r²SCAN+rVV10": 2889, "rev-vdW-DF2": 2804, "PBEsol": 2799}, "with_anharmonicity_per_cm": 2757, "harmonic_with_D_per_cm": 2078, "normal_intensity_km_per_mol": {"r²SCAN+rVV10": 0.0, "rev-vdW-DF2": 0.2, "PBEsol": 0.1}, "in_plane_intensity_km_per_mol": {"PBEsol": 700}, "bond_Å": {"r²SCAN+rVV10": 1.105, "rev-vdW-DF2": 1.115, "PBEsol": 1.117}, "force_constant_eV_per_Å2": 26.0}, {"assignment": "antisymmetric deformation of CH₃ on N", "at": "C74 C76", "modes": 3, "harmonic_per_cm": {"r²SCAN+rVV10": 1485, "rev-vdW-DF2": 1438, "PBEsol": 1416}, "range_per_cm": [1461, 1497], "harmonic_with_D_per_cm": 1070, "normal_intensity_km_per_mol": {"r²SCAN+rVV10": 2.9, "rev-vdW-DF2": 2.8, "PBEsol": 3.5}, "in_plane_intensity_km_per_mol": {"PBEsol": 60}}, {"assignment": "antisymmetric deformation of CH₃ on Si", "at": "C62 C66 C70", "share_percent": 79, "mixed_with": "antisymmetric deformation of CH₃ on N (14%)", "modes": 7, "harmonic_per_cm": {"r²SCAN+rVV10": 1433, "rev-vdW-DF2": 1394, "PBEsol": 1368}, "range_per_cm": [1419, 1451], "harmonic_with_D_per_cm": 1034, "normal_intensity_km_per_mol": {"r²SCAN+rVV10": 5.4, "rev-vdW-DF2": 6.0, "PBEsol": 6.4}, "in_plane_intensity_km_per_mol": {"PBEsol": 110}}, {"assignment": "umbrella of CH₃ on N", "at": "C74 C76", "share_percent": 77, "mixed_with": "antisymmetric deformation of CH₃ on Si (20%)", "modes": 2, "harmonic_per_cm": {"r²SCAN+rVV10": 1426, "rev-vdW-DF2": 1387, "PBEsol": 1366}, "range_per_cm": [1416, 1441], "by_field_per_cm": {"normal": 1436, "in_plane": 1424}, "harmonic_with_D_per_cm": 1078, "normal_intensity_km_per_mol": {"r²SCAN+rVV10": 5.5, "rev-vdW-DF2": 5.1, "PBEsol": 3.4}, "in_plane_intensity_km_per_mol": {"PBEsol": 11}}, {"assignment": "rock of CH₃ on N", "at": "C74 C76", "share_percent": 74, "modes": 1, "harmonic_per_cm": {"r²SCAN+rVV10": 1246, "rev-vdW-DF2": 1206, "PBEsol": 1194}, "normal_intensity_km_per_mol": {"r²SCAN+rVV10": 0.0, "rev-vdW-DF2": 0.0, "PBEsol": 0.0}, "in_plane_intensity_km_per_mol": {"PBEsol": 78}}, {"assignment": "umbrella of CH₃ on Si", "at": "C62 C66 C70", "modes": 3, "harmonic_per_cm": {"r²SCAN+rVV10": 1243, "rev-vdW-DF2": 1215, "PBEsol": 1185}, "range_per_cm": [1238, 1260], "by_field_per_cm": {"normal": 1250, "in_plane": 1242}, "harmonic_with_D_per_cm": 983, "normal_intensity_km_per_mol": {"r²SCAN+rVV10": 11, "rev-vdW-DF2": 8.6, "PBEsol": 9.8}, "in_plane_intensity_km_per_mol": {"PBEsol": 110}}, {"assignment": "antisymmetric N–C stretch of CH₃ on N", "at": "C74 C76", "share_percent": 80, "modes": 1, "harmonic_per_cm": {"r²SCAN+rVV10": 1190, "rev-vdW-DF2": 1166, "PBEsol": 1200}, "harmonic_with_D_per_cm": 1182, "normal_intensity_km_per_mol": {"r²SCAN+rVV10": 1.3, "rev-vdW-DF2": 0.7, "PBEsol": 1.9}, "in_plane_intensity_km_per_mol": {"PBEsol": 160}, "bond_Å": {"r²SCAN+rVV10": 1.445, "rev-vdW-DF2": 1.448, "PBEsol": 1.439}, "force_constant_eV_per_Å2": 20.9}, {"assignment": "rock of CH₃ on N", "at": "C74 C76", "modes": 3, "harmonic_per_cm": {"r²SCAN+rVV10": 1115, "rev-vdW-DF2": 1082, "PBEsol": 1070}, "range_per_cm": [1072, 1136], "harmonic_with_D_per_cm": 887, "normal_intensity_km_per_mol": {"r²SCAN+rVV10": 0.7, "rev-vdW-DF2": 0.7, "PBEsol": 1.4}, "in_plane_intensity_km_per_mol": {"PBEsol": 35}}, {"assignment": "symmetric N–C stretch of CH₃ on N", "at": "C74 C76", "modes": 1, "harmonic_per_cm": {"r²SCAN+rVV10": 960, "rev-vdW-DF2": 934, "PBEsol": 955}, "harmonic_with_D_per_cm": 832, "normal_intensity_km_per_mol": {"r²SCAN+rVV10": 15, "rev-vdW-DF2": 13, "PBEsol": 11}, "in_plane_intensity_km_per_mol": {"PBEsol": 160}, "bond_Å": {"r²SCAN+rVV10": 1.445, "rev-vdW-DF2": 1.448, "PBEsol": 1.439}, "force_constant_eV_per_Å2": 20.9}, {"assignment": "rock of CH₃ on Si", "at": "C62 C66 C70", "modes": 3, "harmonic_per_cm": {"r²SCAN+rVV10": 848, "rev-vdW-DF2": 829, "PBEsol": 815}, "range_per_cm": [840, 878], "harmonic_with_D_per_cm": 702, "normal_intensity_km_per_mol": {"r²SCAN+rVV10": 50, "rev-vdW-DF2": 44, "PBEsol": 48}, "in_plane_intensity_km_per_mol": {"PBEsol": 390}}, {"assignment": "rock of CH₃ on Si", "at": "C62 C66 C70", "share_percent": 46, "mixed_with": "antisymmetric Si–C stretch of CH₃ on Si (41%)", "modes": 2, "harmonic_per_cm": {"r²SCAN+rVV10": 753, "rev-vdW-DF2": 735, "PBEsol": 731}, "normal_intensity_km_per_mol": {"r²SCAN+rVV10": 1.1, "rev-vdW-DF2": 1.2, "PBEsol": 1.0}, "in_plane_intensity_km_per_mol": {"PBEsol": 19}}, {"assignment": "rock of CH₃ on Si", "at": "C62 C66 C70", "share_percent": 73, "mixed_with": "antisymmetric Si–C stretch of CH₃ on Si (23%)", "modes": 2, "harmonic_per_cm": {"r²SCAN+rVV10": 699, "rev-vdW-DF2": 683, "PBEsol": 673}, "range_per_cm": [685, 705], "harmonic_with_D_per_cm": 535, "normal_intensity_km_per_mol": {"r²SCAN+rVV10": 0.2, "rev-vdW-DF2": 0.4, "PBEsol": 0.1}, "in_plane_intensity_km_per_mol": {"PBEsol": 12}}, {"assignment": "antisymmetric Si–C stretch of CH₃ on Si", "at": "C62 C70", "share_percent": 49, "mixed_with": "rock of CH₃ on Si (43%)", "modes": 1, "harmonic_per_cm": {"r²SCAN+rVV10": 690, "rev-vdW-DF2": 673, "PBEsol": 669}, "harmonic_with_D_per_cm": 545, "normal_intensity_km_per_mol": {"r²SCAN+rVV10": 0.6, "rev-vdW-DF2": 0.5, "PBEsol": 0.2}, "in_plane_intensity_km_per_mol": {"PBEsol": 17}, "bond_Å": {"r²SCAN+rVV10": 1.869, "rev-vdW-DF2": 1.881, "PBEsol": 1.874}, "force_constant_eV_per_Å2": 14.2}, {"assignment": "symmetric Si–C stretch of CH₃ on Si", "at": "C62 C66 C70", "modes": 1, "harmonic_per_cm": {"r²SCAN+rVV10": 626, "rev-vdW-DF2": 605, "PBEsol": 611}, "harmonic_with_D_per_cm": 562, "normal_intensity_km_per_mol": {"r²SCAN+rVV10": 3.8, "rev-vdW-DF2": 3.8, "PBEsol": 3.4}, "in_plane_intensity_km_per_mol": {"PBEsol": 32}, "bond_Å": {"r²SCAN+rVV10": 1.868, "rev-vdW-DF2": 1.88, "PBEsol": 1.872}, "force_constant_eV_per_Å2": 14.4}, {"assignment": "In–N stretch of N on two C and In", "at": "N75", "share_percent": 43, "mixed_with": "skeletal bend at N on two C and In (30%)", "modes": 1, "harmonic_per_cm": {"r²SCAN+rVV10": 498, "rev-vdW-DF2": 480, "PBEsol": 478}, "harmonic_with_D_per_cm": 440, "normal_intensity_km_per_mol": {"r²SCAN+rVV10": 2.3, "rev-vdW-DF2": 1.4, "PBEsol": 1.8}, "in_plane_intensity_km_per_mol": {"PBEsol": 17}, "bond_Å": {"r²SCAN+rVV10": 2.087, "rev-vdW-DF2": 2.106, "PBEsol": 2.087}, "force_constant_eV_per_Å2": 10.9}, {"assignment": "As–Si stretch of Si on As and three C", "at": "Si61", "share_percent": 74, "modes": 1, "harmonic_per_cm": {"r²SCAN+rVV10": 342, "rev-vdW-DF2": 328, "PBEsol": 330}, "harmonic_with_D_per_cm": 322, "normal_intensity_km_per_mol": {"r²SCAN+rVV10": 6.9, "rev-vdW-DF2": 6.3, "PBEsol": 5.4}, "in_plane_intensity_km_per_mol": {"PBEsol": 16}, "bond_Å": {"r²SCAN+rVV10": 2.368, "rev-vdW-DF2": 2.387, "PBEsol": 2.377}, "force_constant_eV_per_Å2": 7.3}, {"assignment": "torsion of CH₃ on N", "at": "C74", "share_percent": 26, "mixed_with": "In–N stretch of N on two C and In (26%); skeletal bend at N on two C and In (15%)", "modes": 1, "harmonic_per_cm": {"r²SCAN+rVV10": 308, "rev-vdW-DF2": 300, "PBEsol": 287}, "normal_intensity_km_per_mol": {"r²SCAN+rVV10": 2.7, "rev-vdW-DF2": 1.8, "PBEsol": 2.7}, "in_plane_intensity_km_per_mol": {"PBEsol": 6.5}, "lower_modes": "Most of the intensity with this assignment is in modes under 300 cm⁻¹, which aren't given, if all three directions of the field are summed."}], "agreement": "rev-vdW-DF2's wavenumbers lie a mean 2.8% below r²SCAN+rVV10's, and it agrees on the order of 40 of 40 pairs of bands 20 to 200 cm⁻¹ apart. PBEsol's wavenumbers lie a mean 3.2% below r²SCAN+rVV10's, and it agrees on the order of 38 of 40 pairs of bands 20 to 200 cm⁻¹ apart.", "positions_Å": "In49 4.01 0.09 13.70; As55 6.38 1.42 13.54; Si61 6.60 2.63 15.56; C62 7.77 4.07 15.34; H63 8.73 3.77 14.91; H64 7.28 4.81 14.68; H65 7.95 4.56 16.30; C66 4.91 3.28 16.01; H67 4.98 3.93 16.89; H68 4.22 2.46 16.24; H69 4.46 3.86 15.19; C70 7.22 1.43 16.84; H71 6.54 0.58 16.92; H72 7.28 1.92 17.82; H73 8.22 1.06 16.60; C74 5.18 -1.70 15.88; N75 4.21 -0.66 15.63; C76 3.02 -0.86 16.43; H77 6.09 -1.54 15.28; H78 4.81 -2.72 15.66; H79 5.49 -1.70 16.94; H80 2.29 -0.07 16.23; H81 3.27 -0.83 17.50; H82 2.53 -1.84 16.24"}, "difference_spectrum": {"about": "r²SCAN+rVV10's harmonic spectrum of the moving groups alone, after the step less before, for a field along the normal, with Gaussian lines 20 cm⁻¹ wide at half height. These are its largest peaks above 1020 cm⁻¹ that come from the bands given, each as the km/mol of one line of the same height. A band that only shifts makes a loss beside a gain, though one of the two can be too low or too weak to be listed. Gases aren't included. Nor are any groups that were held, whose intensities can change by as much or more, as an adsorbate screens or turns them.", "peaks": [{"per_cm": 3079, "gain": 10, "mostly": "antisymmetric C–H stretch of CH₃ on Si"}, {"per_cm": 3035, "gain": 6.1, "mostly": "antisymmetric C–H stretch of CH₃ on N"}, {"per_cm": 3006, "gain": 3.0, "mostly": "symmetric C–H stretch of CH₃ on Si"}, {"per_cm": 2936, "gain": 60, "mostly": "C–H stretch of CH₃ on N"}, {"per_cm": 2896, "gain": 13, "mostly": "C–H stretch of CH₃ on N"}, {"per_cm": 1439, "gain": 7.5, "mostly": "umbrella of CH₃ on N"}, {"per_cm": 1255, "gain": 7.1, "mostly": "umbrella of CH₃ on Si"}, {"per_cm": 1190, "gain": 1.3, "mostly": "antisymmetric N–C stretch of CH₃ on N"}]}, "notes": ["No bands were calculated before the step, where the reacting site has only bare atoms."], "run_times": ["r²SCAN+rVV10 relaxation in VASP, after a rough warm-up in PBEsol (82 atoms): 2,928 s on 32 vCPUs (AMD EPYC).", "r²SCAN+rVV10 force constants and dipole derivatives by finite differences in VASP, after a rough warm-up in PBEsol, 7 runs (82 atoms): 3,483 to 12,200 s each on 32 vCPUs (AMD EPYC, Intel Xeon).", "r²SCAN+rVV10 forces in two fields along the normal in VASP, after a rough warm-up in PBEsol (82 atoms): 1,725 s on 32 vCPUs (AMD EPYC).", "rev-vdW-DF2 relaxation in VASP, after a rough warm-up in PBEsol (82 atoms): 4,080 s on 16 vCPUs (AMD EPYC).", "rev-vdW-DF2 force constants and dipole derivatives by finite differences in VASP, after a rough warm-up in PBEsol, 4 runs (82 atoms): 9,563 to 18,564 s each on 16 vCPUs (AMD EPYC, Intel Xeon).", "rev-vdW-DF2 forces in two fields along the normal in VASP, after a rough warm-up in PBEsol (82 atoms): 2,194 s on 16 vCPUs (AMD EPYC).", "PBEsol relaxation in VASP, after a rough warm-up in PBEsol (82 atoms): 2,109 s on 16 vCPUs (AMD EPYC).", "PBEsol force constants and dipole derivatives by finite differences in VASP, after a rough warm-up in PBEsol, 4 runs (82 atoms): 4,050 to 13,071 s each on 16 vCPUs (AMD EPYC).", "PBEsol Born charges by perturbation theory in VASP, after a rough warm-up in PBEsol (82 atoms): 13,294 s on 16 vCPUs (AMD EPYC).", "PBEsol forces in two fields along the normal in VASP, after a rough warm-up in PBEsol (82 atoms): 1,219 s on 16 vCPUs (AMD EPYC)."]}